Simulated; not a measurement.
{"formula": "Ag4AuZn", "space_group": "Amm2", "property": "relaxed structure and formation energy", "method": {"name": "r²SCAN", "program": "dft", "known_error": "On alloys and other crystals with few anions or none in our tests, it missed measured formation enthalpies by 0.05 eV per atom and volumes by 1.5% on average. Its competing phases and elements may have used any of our builds. Put on one zero, their energies agreed within 0.13 meV per atom in nine of ten, but about one magnetic run in fifty ended in another state."}, "notes": ["A learned potential took the relaxation's first steps, and DFT finished it. No distortion of lower symmetry was looked for, except any that an order of spins or orbitals brings, so the crystal may be unstable against one.", "The values with spin–orbit coupling rest on a further run, with no atom moved. All the others leave it out.", "The hull is built from a list of measured and predicted phases of these elements, in the same method. Most of those were relaxed by a learned potential and then loosely by DFT, which in a few left the potential's cell as it was.", "In our tests the cohesive energies of 22 transition metals missed by 0.4 eV per atom on average, and a compound carries its elements' errors in proportion.", "The states at the Fermi level are averaged over about 0.1 eV.", "A label such as Ag1 counts that element's sites, in the structure's order.", "The formation energy is relative to fcc Ag, fcc Au and hcp Zn.", "Our list of phases has no other structure of this formula, so none was compared."], "structure": {"cell": {"a": 4.68, "b": 2.888, "c": 14.938}, "sites": [["Ag", "2a", 0, 0, 0], ["Ag", "2a", 0, 0, 0.3374], ["Ag", "2b", 0.5, 0, 0.1093], ["Ag", "2b", 0.5, 0, 0.7848], ["Au", "2a", 0, 0, 0.6696], ["Zn", "2b", 0.5, 0, 0.4463]], "relaxed_in": "r²SCAN", "before_relaxation": {"source": "a calculated one from the Alexandria database", "space_group": "Amm2", "cell": {"a": 4.741, "b": 2.939, "c": 15.01}, "sites": [["Ag", "2a", 0, 0, 0], ["Ag", "2a", 0, 0, 0.3368], ["Ag", "2b", 0.5, 0, 0.1105], ["Ag", "2b", 0.5, 0, 0.7853], ["Au", "2a", 0, 0, 0.669], ["Zn", "2b", 0.5, 0, 0.447]]}}, "values": {"formation_energy_eV_per_atom": -0.031, "energy_above_hull_meV_per_atom": 53, "cohesive_energy_eV_per_atom": 2.76, "band_gap_eV": 0.0, "states_at_fermi_level_per_eV_per_atom": 0.28, "unenhanced_sommerfeld_coefficient_mJ_per_K2_per_mol_of_atoms": 0.66, "density_g_per_cm3": 11.41, "volume_Å3_per_atom": 16.83, "magnetic_order": "none", "formation_energy_with_spin_orbit_eV_per_atom": -0.031, "band_gap_with_spin_orbit_eV": 0.0, "states_at_fermi_level_with_spin_orbit_per_eV_per_atom": 0.28, "dimensions_of_bonding": 3, "is_polar": true, "nearest_neighbours_Å": {"Ag–Zn": 2.81, "Ag–Ag": 2.83, "Au–Au": 2.89}, "neighbours": {"Ag1": "6 Ag (2 at 2.83, 2 at 2.85 and 2 at 2.89 Å), 4 Zn at 2.86 Å and 2 Au at 2.92 Å [anticuboctahedron]", "Ag2": "8 Ag (2 at 2.83, 4 at 2.86 and 2 at 2.89 Å), 2 Zn at 2.85 Å and 2 Au at 2.89 Å [anticuboctahedron]", "Ag3": "2 Zn at 2.83 Å, 6 Ag (2 at 2.85, 2 at 2.89 and 2 at 2.99 Å) and 4 Au at 2.89 Å [anticuboctahedron]", "Ag4": "2 Zn at 2.81 Å, 8 Ag (4 at 2.86, 2 at 2.89 and 2 at 2.99 Å) and 2 Au at 2.90 Å [anticuboctahedron]", "Au": "2 Au at 2.89 Å and 10 Ag (6 at 2.89, 2 at 2.90 and 2 at 2.92 Å) [anticuboctahedron]", "Zn": "10 Ag at 2.81 to 2.86 Å and 2 Zn at 2.89 Å [anticuboctahedron]"}, "lowest_mixture_of_other_formulas": [{"formula": "AgAuZn", "space_group": "P6_3/mmc", "share_of_atoms": 0.5, "formation_energy_eV_per_atom": -0.169, "structure_is_by_analogy": true}, {"formula": "Ag", "share_of_atoms": 0.5}], "energy_above_that_mixture_meV_per_atom": 53}, "notes_on_the_results": {"notes": ["No lower state came from starting with parallel spins."]}, "run_times": {"relaxation_and_ground_state": ["The learned potential PET-MAD, first guess at the structure, which DFT may not use (6 atoms): 12 s on 4 vCPUs (AMD EPYC).", "r²SCAN single point, 5 runs (6 atoms): from 9 s (336 k-points, spin-polarised, light settings) to 27 s (972 k-points) on 4 vCPUs, summing to 85 s.", "r²SCAN relaxation (6 atoms, 360 k-points, 4 steps): 22 s on 4 vCPUs (Intel Xeon).", "r²SCAN relaxation (6 atoms, 972 k-points, 6 steps): 15 s on 16 vCPUs (AMD EPYC).", "r²SCAN single point with band energies (6 atoms, 450 k-points, bands at 373 k-points): 12 s on 16 vCPUs (AMD EPYC).", "r²SCAN single point with density of states (6 atoms, 200 k-points, 1,600-point k-mesh for the density of states): 16 s on 4 vCPUs (AMD EPYC).", "r²SCAN+SOC single point with density of states (6 atoms, 200 k-points, 1,600-point k-mesh for the density of states): 30 s on 16 vCPUs (AMD EPYC).", "Together these used 24 vCPU-minutes."]}}